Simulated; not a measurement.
{"material": "amorphous SiO₂/largely crystalline HfO₂ with an oxide layer of 75% B and 25% Tm", "family": "dipole layers between amorphous silica and largely crystalline hafnia", "design": {"dopant": "Tm", "codopant": "B", "share": 75}, "added_cations_1e14_per_cm2": {"B": 5.44, "Tm": 1.81}, "method": "Learned potentials made this structure. NEP89 quenched the two films, and PET-MAD relaxed them, and then, with every mass set to 25 u, melted the middle of the stack at 5000 K, held it at 3200 K for 4.5 ps, cooled it to 1400 K in 9 ps and then to 100 K, and relaxed it. r²SCAN in our DFT code at 500 eV (PAW, Γ point, dipole correction) then relaxed it for up to 12 steps, towards 0.12 eV/Å. Atoms tagged 0 stayed where the potentials put them, and those tagged 2 moved as one body. The undoped stacks' and crystalline oxides' values were calculated beforehand in our DFT code, with the same PAW files. A threshold shift is the vacuum step of a blank, which is the same stack with a layer of HfO₂, less this stack's. The learned potential is poor for open 4f shells, so it melted Lu in place of Tm, and only the DFT relaxation tells the two apart. There Tm is trivalent, with its 4f electrons held in the core, so their levels are left out of the gap.", "check_against_measurements": "This method missed its check: for six elements, differences between mean shifts were 0.32 V off, where 0.25 was allowed and predicting no change gives 0.44. That supports a large change's direction, and not its size. The other quantities are unchecked. No measured shift was compared for B. No measured shift was compared for Tm.", "limits": "There is no silicon channel, gate metal or fixed charge, and the layer was put at the interface by hand. The potentials have no explicit long-range electrostatics. PET-MAD's energies favour large dipoles more than r²SCAN's do, so it probably exaggerates differences between layers. The slab's free faces can set its gap. The melt's height is fixed by an assumed volume for each oxide, which the added thickness mostly repeats.", "note": "This is one small glass. Its step scatters from glass to glass by 0.6 to 1.2 V, depending on the layer, so only the mean of many is a prediction. A state's shares are as our DFT code divides it among the atoms, and another division would give other shares.", "caution": "Some of these results are doubtful; see the notes after them.", "zero_of_the_shifts": "The blank only adds HfO₂ to HfO₂, which should shift nothing, yet its vacuum step lies 0.26 ± 0.05 V from that of the stack with no layer, for an unknown cause. So the zero of these shifts is unsure by about that much, and those from the blank were mostly more negative than the measured ones. This layer's mean shift is negative from the blank and positive from the stack with no layer, so the calculation doesn't show which way it moves a threshold.", "threshold_shift_of_all_cells_V": {"mean": -0.228, "standard_error": 0.086, "cells": 127, "mean_from_the_stack_with_no_layer": 0.036}, "r2SCAN": {"vacuum_step_hafnia_less_silica_eV": 2.954, "slab_gap_eV": 0.525, "highest_filled_state_shares": {"Si": 0.0, "O": 0.95, "Hf": 0.05, "B": 0.0, "Tm": 0.0}, "lowest_empty_state_shares": {"Si": 0.45, "O": 0.55, "Hf": 0.0, "B": 0.0, "Tm": 0.0}, "threshold_shift_V": -4.497, "largest_force_left_eV_per_angstrom": 0.1, "dopants": {"B": {"effective_coordination_number": 2.9, "oxygen_bond_angstrom": 1.379, "share_of_its_oxygens_on_Si": 0.29, "share_of_its_oxygens_on_Hf": 0.43}, "Tm": {"effective_coordination_number": 4.79, "oxygen_bond_angstrom": 2.162, "share_of_its_oxygens_on_Si": 0.1, "share_of_its_oxygens_on_Hf": 0.8}}, "Si_O_Si_bridges": 45, "oxygens_on_one_Si": 5, "O_O_bonds": 0}, "structure_from_the_learned_potentials": {"cell_angstrom": [10.5, 10.5, 29.0], "elements": "Si O Si Si Si O O O O Si O O Si O O O O O Si O O Si O O Si Si O Si O Si O O O O Si O O Si O Si O O O Si Si O Si Si Si O Si O O O Si O O O O O O O O Si O O O O O Si O O Hf O Hf O O O O O O Hf O O O Hf Hf O Hf O O Hf Hf Hf O O Hf O Hf O O Hf Hf Hf O Hf O O O Hf O O Hf Hf Hf O O O O O O Hf O O Hf O O O O O O O O O O Hf O O Hf Hf O O O O O O B Tm B O B O O O O O O B O O O B B Tm", "tags": "00001001110001000001110011011001110110111000011011000011100110111100100022121212221221212222211121112112212222112212212112211122222111111211111111111111111111111111", "positions_angstrom": [[8.664, 9.329, 6.351], [10.185, 8.838, 6.29], [7.684, 6.596, 6.204], [7.259, 2.282, 8.63], [7.881, 8.771, 11.751], [2.057, 10.131, 6.272], [5.978, 1.662, 7.837], [2.499, 5.792, 11.542], [4.309, 7.742, 12.012], [2.788, 2.376, 9.232], [9.453, 3.037, 5.358], [3.985, 9.291, 7.748], [4.941, 5.082, 6.378], [10.193, 0.128, 9.468], [10.035, 4.465, 7.607], [1.264, 8.725, 8.336], [8.048, 9.364, 7.872], [1.68, 3.224, 8.404], [7.469, 8.053, 8.671], [1.531, 0.62, 12.898], [3.545, 7.327, 9.578], [2.535, 0.533, 11.688], [6.226, 5.941, 5.861], [8.746, 0.332, 5.741], [5.224, 4.376, 9.297], [3.748, 6.604, 11.008], [8.416, 2.32, 7.515], [9.133, 0.819, 10.612], [4.106, 3.254, 9.469], [5.539, 1.998, 6.291], [4.389, 0.881, 6.02], [0.023, 6.431, 12.258], [2.016, 9.762, 10.668], [7.826, 1.368, 9.837], [3.386, 0.126, 7.062], [2.426, 1.81, 10.703], [0.515, 5.064, 10.012], [2.026, 5.938, 6.225], [8.774, 10.112, 11.588], [4.905, 9.278, 11.772], [6.695, 3.702, 9.274], [6.88, 1.986, 5.368], [7.811, 8.13, 5.603], [4.512, 8.522, 9.049], [0.859, 4.606, 8.521], [9.988, 1.924, 11.346], [9.896, 3.003, 12.595], [1.22, 8.806, 6.715], [0.919, 5.296, 11.575], [5.013, 5.395, 10.705], [9.922, 4.499, 5.978], [8.8, 5.603, 5.582], [1.813, 5.718, 7.826], [5.887, 7.891, 8.53], [9.498, 6.735, 13.516], [0.753, 3.916, 12.363], [6.417, 9.267, 12.264], [4.932, 5.23, 7.981], [3.539, 5.602, 5.759], [3.985, 0.031, 12.22], [0.68, 9.253, 14.005], [0.9, 5.006, 5.462], [4.891, 9.57, 10.176], [0.989, 9.757, 9.494], [7.858, 8.1, 10.242], [8.49, 7.834, 12.872], [4.967, 3.49, 6.067], [1.839, 7.519, 5.972], [10.318, 7.218, 14.806], [8.409, 1.913, 5.944], [7.998, 6.759, 7.819], [3.024, 1.074, 8.305], [6.213, 5.285, 22.116], [7.325, 3.536, 21.826], [4.605, 0.078, 19.436], [10.046, 0.033, 21.628], [5.932, 3.596, 18.023], [7.655, 1.786, 23.64], [8.4, 3.693, 17.592], [4.846, 1.783, 23.592], [10.045, 3.528, 21.624], [3.549, 0.033, 23.215], [7.652, 9.427, 16.369], [2.076, 0.032, 21.823], [7.326, 0.038, 21.827], [1.841, 8.574, 18.062], [0.961, 1.782, 22.105], [5.973, 1.879, 19.995], [0.963, 8.783, 22.108], [2.404, 8.784, 23.638], [2.404, 1.785, 23.631], [8.801, 3.533, 23.213], [0.963, 5.282, 22.106], [9.901, 3.512, 19.428], [4.897, 2.494, 14.549], [7.576, 1.348, 16.26], [6.214, 8.787, 22.114], [5.948, 8.708, 19.942], [9.761, 7.007, 19.496], [8.364, 6.918, 17.972], [4.797, 0.036, 21.632], [4.484, 7.088, 19.455], [4.487, 3.568, 19.521], [8.8, 0.035, 23.215], [7.657, 5.284, 23.642], [2.09, 1.886, 17.98], [10.098, 1.784, 23.585], [4.847, 5.284, 23.591], [2.075, 7.033, 21.824], [6.21, 1.786, 22.116], [6.929, 3.757, 14.092], [5.966, 5.296, 20.007], [3.549, 7.032, 23.216], [3.547, 3.533, 23.215], [10.115, 0.049, 19.546], [10.044, 7.032, 21.624], [4.847, 8.782, 23.588], [0.584, 6.982, 18.083], [2.404, 5.283, 23.637], [3.414, 8.936, 19.48], [3.437, 1.744, 19.672], [8.803, 7.033, 23.216], [7.657, 8.789, 23.642], [0.928, 0.042, 18.058], [7.099, 1.93, 18.26], [3.689, 0.367, 17.53], [4.796, 7.033, 21.632], [10.099, 5.281, 23.581], [4.796, 3.533, 21.633], [2.076, 3.535, 21.82], [10.099, 8.778, 23.584], [8.65, 5.175, 19.758], [0.703, 8.736, 19.97], [6.274, 0.076, 18.226], [9.816, 2.448, 14.073], [7.158, 8.613, 18.132], [3.458, 5.333, 19.83], [7.325, 7.036, 21.832], [3.911, 0.931, 15.562], [7.168, 5.298, 18.397], [1.357, 8.496, 16.132], [0.637, 5.224, 19.988], [3.246, 3.587, 17.951], [8.756, 9.016, 19.314], [6.842, 5.447, 12.293], [8.778, 1.65, 19.273], [0.639, 8.321, 15.044], [8.493, 3.077, 15.51], [1.692, 10.157, 13.931], [8.63, 5.427, 13.985], [5.608, 3.305, 13.822], [0.637, 3.458, 17.906], [3.164, 7.035, 17.882], [0.696, 1.838, 20.002], [2.862, 10.093, 14.565], [5.074, 3.855, 12.589], [8.541, 3.827, 12.217], [5.713, 4.857, 11.988], [5.888, 6.944, 17.966], [5.748, 0.026, 15.435], [2.299, 1.954, 16.034], [7.772, 4.637, 13.109], [6.963, 0.038, 15.982], [1.98, 5.265, 18.269]]}, "structure_after_r2SCAN": {"cell_angstrom": [10.5, 10.5, 29.0], "elements": "Si O Si Si Si O O O O Si O O Si O O O O O Si O O Si O O Si Si O Si O Si O O O O Si O O Si O Si O O O Si Si O Si Si Si O Si O O O Si O O O O O O O O Si O O O O O Si O O Hf O Hf O O O O O O Hf O O O Hf Hf O Hf O O Hf Hf Hf O O Hf O Hf O O Hf Hf Hf O Hf O O O Hf O O Hf Hf Hf O O O O O O Hf O O Hf O O O O O O O O O O Hf O O Hf Hf O O O O O O B Tm B O B O O O O O O B O O O B B Tm", "tags": "00001001110001000001110011011001110110111000011011000011100110111100100022121212221221212222211121112112212222112212212112211122222111111211111111111111111111111111", "positions_angstrom": [[8.664, 9.329, 6.351], [10.185, 8.838, 6.29], [7.684, 6.596, 6.204], [7.259, 2.282, 8.63], [7.887, 8.782, 11.746], [2.057, 10.131, 6.272], [5.978, 1.662, 7.837], [2.515, 5.76, 11.487], [4.289, 7.755, 11.996], [2.792, 2.377, 9.235], [9.453, 3.037, 5.358], [3.985, 9.291, 7.748], [4.941, 5.082, 6.378], [10.181, 0.114, 9.435], [10.035, 4.465, 7.607], [1.264, 8.725, 8.336], [8.048, 9.364, 7.872], [1.68, 3.224, 8.404], [7.469, 8.053, 8.671], [1.464, 0.703, 12.855], [3.552, 7.318, 9.559], [2.517, 0.551, 11.708], [6.226, 5.941, 5.861], [8.746, 0.332, 5.741], [5.23, 4.385, 9.307], [3.755, 6.605, 11.002], [8.416, 2.32, 7.515], [9.134, 0.822, 10.593], [4.112, 3.259, 9.436], [5.539, 1.998, 6.291], [4.389, 0.881, 6.02], [0.064, 6.453, 12.235], [1.992, 9.762, 10.681], [7.813, 1.348, 9.813], [3.386, 0.126, 7.062], [2.44, 1.807, 10.688], [0.505, 5.09, 9.992], [2.026, 5.938, 6.225], [8.78, 10.12, 11.565], [4.894, 9.292, 11.787], [6.703, 3.711, 9.244], [6.88, 1.986, 5.368], [7.811, 8.13, 5.603], [4.512, 8.522, 9.049], [0.859, 4.606, 8.521], [9.998, 1.956, 11.252], [9.908, 2.995, 12.552], [1.22, 8.806, 6.715], [0.928, 5.293, 11.566], [5.033, 5.41, 10.68], [9.922, 4.499, 5.978], [8.8, 5.603, 5.582], [1.813, 5.718, 7.826], [5.887, 7.891, 8.53], [9.521, 6.748, 13.498], [0.774, 3.901, 12.317], [6.419, 9.266, 12.227], [4.932, 5.23, 7.981], [3.539, 5.602, 5.759], [3.974, 0.052, 12.198], [0.564, 9.382, 14.0], [0.9, 5.006, 5.462], [4.876, 9.566, 10.176], [0.961, 9.726, 9.522], [7.874, 8.109, 10.225], [8.503, 7.82, 12.822], [4.967, 3.49, 6.067], [1.839, 7.519, 5.972], [10.322, 7.278, 14.762], [8.409, 1.913, 5.944], [7.998, 6.759, 7.819], [3.024, 1.074, 8.305], [6.036, 5.339, 22.058], [7.148, 3.589, 21.767], [4.457, 0.122, 19.406], [9.869, 0.086, 21.57], [5.75, 3.632, 17.973], [7.478, 1.84, 23.581], [8.217, 3.721, 17.565], [4.669, 1.836, 23.533], [9.868, 3.582, 21.566], [3.372, 0.086, 23.156], [7.481, 9.444, 16.282], [1.9, 0.085, 21.764], [7.149, 0.091, 21.768], [1.688, 8.643, 18.07], [0.784, 1.836, 22.047], [5.796, 1.912, 19.926], [0.786, 8.836, 22.049], [2.227, 8.837, 23.579], [2.227, 1.839, 23.573], [8.624, 3.586, 23.154], [0.786, 5.335, 22.048], [9.733, 3.567, 19.388], [4.864, 2.641, 14.61], [7.482, 1.366, 16.204], [6.037, 8.84, 22.056], [5.783, 8.77, 19.86], [9.597, 7.054, 19.438], [8.195, 6.96, 17.922], [4.62, 0.089, 21.573], [4.322, 7.128, 19.408], [4.3, 3.613, 19.473], [8.623, 0.088, 23.156], [7.48, 5.337, 23.584], [1.904, 1.932, 17.936], [9.921, 1.837, 23.526], [4.67, 5.338, 23.532], [1.898, 7.086, 21.766], [6.033, 1.839, 22.057], [6.994, 3.746, 14.052], [5.777, 5.357, 19.937], [3.372, 7.085, 23.158], [3.37, 3.586, 23.156], [9.937, 0.102, 19.501], [9.867, 7.085, 21.566], [4.67, 8.836, 23.529], [0.408, 7.065, 18.004], [2.227, 5.336, 23.578], [3.247, 8.998, 19.444], [3.252, 1.777, 19.606], [8.626, 7.086, 23.157], [7.48, 8.842, 23.583], [0.75, 0.095, 17.993], [6.918, 1.972, 18.226], [3.548, 0.42, 17.468], [4.619, 7.086, 21.573], [9.922, 5.334, 23.523], [4.619, 3.586, 21.574], [1.899, 3.588, 21.761], [9.922, 8.831, 23.525], [8.466, 5.216, 19.701], [0.53, 8.79, 19.905], [6.1, 0.128, 18.127], [9.808, 2.408, 13.998], [6.991, 8.655, 18.077], [3.275, 5.376, 19.749], [7.148, 7.09, 21.773], [3.804, 1.01, 15.582], [6.988, 5.347, 18.354], [1.331, 8.592, 16.082], [0.455, 5.267, 19.893], [3.062, 3.614, 17.884], [8.588, 9.079, 19.233], [6.878, 5.461, 12.265], [8.6, 1.693, 19.22], [0.591, 8.422, 15.028], [8.575, 3.029, 15.592], [1.607, 10.25, 13.927], [8.683, 5.425, 13.934], [5.642, 3.342, 13.85], [0.419, 3.476, 17.785], [2.998, 7.103, 17.839], [0.531, 1.905, 19.91], [2.798, 10.169, 14.501], [5.114, 3.857, 12.564], [8.572, 3.843, 12.154], [5.761, 4.852, 11.989], [5.718, 6.994, 17.9], [5.659, 0.117, 15.253], [2.144, 1.981, 15.94], [7.814, 4.622, 13.093], [6.838, 0.078, 15.89], [1.806, 5.324, 18.186]]}, "notes_on_the_results": {"known_limit": "Where our DFT code holds a lanthanide's 4f shell in the core, it uses pslibrary's PAW files with an added f projector. That projector was set by agreement with VASP, so a repeat in VASP isn't wholly independent. "}, "run_times": ["melt and quench of 2 cells with the learned potential PET-MAD, 64 runs (164 atoms): 2,099 to 4,952 s each on 4 vCPUs (AMD EPYC, Intel Xeon).", "r²SCAN relaxation in our DFT code, 128 runs (164 atoms): 104 to 811 s each on 16 vCPUs (AMD EPYC, Intel Xeon).", "HSE06 single point in our DFT code, 4 runs (164 atoms): 453 to 1,046 s each on 16 vCPUs (AMD EPYC, Intel Xeon)."]}